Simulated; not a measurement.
{"formula": "TiNiP", "space_group": "Pnma", "property": "orbital make-up of the electronic states", "method": {"name": "r²SCAN, with Löwdin's projections of the states", "program": "our DFT code", "known_error": "In our tests on 61 crystals, our DFT code and VASP agreed within 0.05 eV on a centre and 1 point on a share nine times in ten, but another choice of orbitals often changes a share by 10 to 60% of itself, and typically moves a centre by 0.1 eV, or by 0.3 for an early metal's d and 0.7 for a metal's p."}, "notes": ["Our DFT code projects the states on free atoms' orbitals, made orthogonal by Löwdin's method, and our own script averages over energy, so counts and shares are approximate.", "A shell's centre is the mean energy of the middle 80% of its filled states, over all its element's atoms, and its marks are the means around their 10% and 90% points. Its count includes its share of the bonds, so a formally empty shell has one too.", "Energies are from the Fermi level, and states are counted down to −12 eV, or −17 for Ti 3d and P 3p. A shell may have gaps between its marks, so its centre is a mean and needn't be a level. Weight in a distant band can pull a mark far out, and the centre too.", "Densities of states are of both spins, and are converged to about 5%, except beside narrow peaks and in dips. Those at the Fermi level are averaged over about 0.1 eV, so beside a steep edge they take in its tail.", "The rest of the states lies in shells that aren't named, such as most elements' outer s, or in no orbital, as between the atoms. Most metals' empty p shells aren't projected on, so their neighbours' counts and shares take in part of that weight."], "caution": "The crystal's structure or ground state is in some doubt; see the notes after the results.", "values": {"filled_shells": {"Ti 3d": {"electrons_per_atom": 3.1, "centre_eV": -2.51, "lower_mark_eV": -6.9, "upper_mark_eV": -0.2}, "Ni 3d": {"electrons_per_atom": 8.8, "centre_eV": -2.84, "lower_mark_eV": -5.0, "upper_mark_eV": -1.2}, "P 3p": {"electrons_per_atom": 3.9, "centre_eV": -5.37, "lower_mark_eV": -7.3, "upper_mark_eV": -2.3}}, "states_at_the_fermi_level_per_eV_per_atom": 0.62, "mean_states_per_eV_per_atom_in_ranges_from_the_fermi_level": {"−1.5 to 0 eV": 0.6, "−0.3 to 0 eV": 0.79, "0 to 0.3 eV": 0.65, "0 to 1.5 eV": 0.7}, "shares_at_the_fermi_level_percent": {"Ti 3d": 60, "Ni 3d": 29, "P 3p": 6, "the rest": 6}, "states_at_the_fermi_level_per_eV_per_atom_of_its_element": {"Ti 3d": 1.12, "Ni 3d": 0.53, "P 3p": 0.11}}, "structure": {"cell": {"a": 6.039, "b": 3.554, "c": 6.879}, "sites": [["Ti", "4c", 0.0249, 0.25, 0.1756], ["Ni", "4c", 0.1474, 0.25, 0.5641], ["P", "4c", 0.2701, 0.25, 0.878]], "relaxed_in": "r²SCAN", "starting_structure": "a calculated one from the Materials Project"}, "ground_state": {"method": "r²SCAN", "program": "our DFT code", "energy_above_hull_meV_per_atom": 0, "magnetic_order": "none"}, "notes_on_the_results": {"notes": ["Within 1.5 eV of the Fermi level the density of states, per eV and atom and averaged over about 0.1 eV, is highest (1.11) at +1.20 eV. Within 1.5 eV of the Fermi level it is lowest (0.092) at −0.60 eV.", "The remaining notes are on the crystal's structure and ground state.", "Learned potentials relaxed some other structures of this formula and put them higher, and DFT didn't calculate them, so one may still be lower."]}, "run_times": {"this_property": ["Our DFT code, r²SCAN single point with density of states (12 atoms, 300 k-points, 2,090-point k-mesh for the density of states): 50 s on 16 vCPUs (Intel Xeon)."]}}